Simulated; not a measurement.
{"step": "SiI2OC(CH3)(CHC(CH3)(O))* → SiIOC(CH3)(CHC(CH3)(O))* + I*", "face": "CoSi(100)", "about": "Part of a network of reactions for the thermal atomic layer deposition of CoSi on itself. The slab was cut from the crystal at rev-vdW-DF2's lattice (a = 4.419 Å), and is 7.5 Å thick, with its lowest 50% of atoms held and Co and Si outermost. In rev-vdW-DF2 it had the lowest surface energy, by only 1 to 3%, of 29 endings of 6 low-index faces that aren't polar, each in its smallest cell, at chemical potentials midway between those of the film's equilibria with its two neighbouring solids. In rev-vdW-DF2's tests of this slab with Cl, CO and an adatom, a finer k-mesh than the energies' moved an energy of adsorption by up to 0.008 eV (0.5%), a wider cell (where the site was the same) by 0.005 eV (0.3%), and more held layers by 0.01 eV (0.7%), where the percentages are of those energies' mean size. The clean slab has no moment in rev-vdW-DF2, but r²SCAN+rVV10 has a magnetic state that is 20 meV an atom lower, which isn't used.", "method": "Plane-wave PAW DFT in our DFT code. rev-vdW-DF2 made the structures and vibrations, from starts that learned potentials proposed, and r²SCAN+rVV10, optB88-vdW and RPBE are single points on those structures. optB88-vdW is close kin to rev-vdW-DF2, so their agreement shows little, and RPBE has no dispersion, so it binds large fragments too weakly. A star marks what is adsorbed. Each fragment is alone in its cell on a clean face, where a film that grows is crowded and rough. Energies are electronic, with no zero-point energy unless they say so. The slab is Co64Si64, with its lowest 64 atoms held, in a cell of 1.56 nm² by 25 Å, with a dipole correction. Its k-mesh is 2×2 shifted for structures and 2×2 shifted for energies, which are extrapolated from a Gaussian smearing of 0.2 eV. Each energy had a search for lower electronic states. rev-vdW-DF2's also tested for a magnet, and the other methods have spin only where it found one. Wavenumbers are with the slab held still, so by the reduced mass the stretch of a bond to one of its atoms is too low, by up to about half where that atom is much the lighter. Reactants and products are each at their lowest found, and apart, from runs that aren't among those timed here. Atoms count as bonded within 1.22 times the sum of their covalent radii plus 0.1 Å, and hollows of different stacking aren't told apart.", "search": "The learned potential PET-MAD began 18 scans and 40 guesses with the bonds half made, and refined the lowest, which it also tried at 24 other places. Another learned potential climbed from 32 copies of the lowest tops. DFT tried 2 of the lowest paths, and a lower one may exist. Moves between sites and conformers are taken to be faster than the step. One calculator jumped between all these structures, which is the likely cause of any warning on its trajectory's energy.", "known_errors": ["Against 15 barriers of small molecules on Ru, Rh, Ir and NiAl, derived from measurements (three are those of functionals that match molecular beams, one of them RPBE), the mean absolute error was 0.41 eV (46% of the mean size) in rev-vdW-DF2, 0.50 (55%) in r²SCAN+rVV10, 0.35 (39%) in optB88-vdW and 0.16 (18%) in RPBE. On average rev-vdW-DF2 put the 7 from the gas 0.56 eV (77%) too low, the 5 splittings on the surface 0.29 eV (31%) too low and the 3 recombinations 0.28 eV (22%) too high. In rev-vdW-DF2, 29 differences between them of over 0.2 eV (0.87 on average) were 58% off, and 86% had the right sign. So rev-vdW-DF2 missed our pass mark (0.2 eV and 25%, with differences under 50% off and 85% right in sign). RPBE met it. Trends between faces are barely tested. No measured case had a halogen, a precursor or a large ligand, or was on Mo or a silicide.", "A random 162 steps were searched again on PET-MAD alone, about three times as hard and from another seed. In rev-vdW-DF2 its top was over 0.1 eV lower (about 14% of a typical barrier) in 24, and that much higher in 11. Only 10 of the lower ones were converged saddles that lead to the products, and those were at most 0.5 eV lower.", "As a test of the program alone, VASP made r²SCAN+rVV10 single points on the same structures for 1099 steps of smaller fragments without spin. Its barriers differed from our DFT code's by a mean 0.004 eV (0.6% of their mean size), and by at most 0.03."], "outcome": "On the lowest proposed path DFT couldn't converge this step's saddle, so the barrier is only an estimate, which may be too high or too low. The top is no stationary point: DFT relaxed it with its reacting coordinates held where PET-MAD's path was highest, and with springs on any other bond within the adsorbate that was about to part. ", "reaction_energy_eV": {"rev-vdW-DF2": -0.4, "r²SCAN+rVV10": -0.52, "optB88-vdW": -0.26, "RPBE": -0.21, "range": "0.31 eV, 89% of their mean size (0.26 eV without RPBE)", "signs": "agree"}, "in_rev-vdW-DF2": {"apart": {"SiI2OC(CH3)(CHC(CH3)(O))*": "C to 1 Co (×2); O to 1 Si; Si to 1 Co; I to 1 Co and 1 Si", "SiIOC(CH3)(CHC(CH3)(O))*": "C to 1 Co (×2); O to 1 Si; Si to 2 Co and 2 Si; I to 1 Co and 1 Si", "I*": "I to 1 Co and 1 Si"}, "at_the_top": {"bonds_to_the_slab_Å": {"C5–Co(s)": [2.07], "O6–Si(s)": [1.71], "C7–Co(s)": [2.11], "Si15–Co(s)": [2.15], "Si15–Si(s)": [2.92], "I16–Co(s)": [2.58]}, "own_bonds_Å": {"C1–C5": 1.5, "C5–O6": 1.41, "C5–C7": 1.45, "C7–C9": 1.4, "C9–C10": 1.49, "C9–O14": 1.33, "O14–Si15": 1.72, "Si15–I17": 2.49}, "bader_charge_e": -0.93, "bader_charges_e": {"C1": 0.03, "C5": 0.38, "O6": -1.29, "C7": -0.1, "C9": 0.61, "C10": 0.01, "O14": -1.37, "Si15": 1.36, "I16": -0.32, "I17": -0.46}, "work_function_eV": {"clean": 4.79, "with_it": 4.74}, "d_band_centre_of_the_bonded_atoms_when_clean_eV": -1.05, "largest_move_of_a_slab_atom_Å": 0.25, "wavenumbers_cm-1": "27i 24 34 39 67 97 108 115 125 138 161 173 196 219 233 237 320 338 377 401 412 462 511 573 591 643 803 856 918 955 978 998 1006 1088 1186 1258 1317 1342 1345 1393 1398 1403 1417 1472 2876 2922 2956 2967 3032 3042 3064", "structure_Å": "C1 0.00 0.00 2.59; H2 0.25 -0.41 3.59; H3 -0.64 0.88 2.72; H4 -0.57 -0.78 2.06; C5 1.29 0.32 1.88; O6 2.09 -0.83 1.76; C7 2.04 1.52 2.17; H8 3.12 1.37 2.24; C9 1.63 2.81 2.54; C10 2.65 3.79 3.00; H11 2.60 3.86 4.10; H12 3.67 3.49 2.71; H13 2.44 4.80 2.63; O14 0.36 3.18 2.70; Si15 -0.80 4.29 2.08; I16 0.86 7.20 2.52; I17 -2.19 4.49 4.13; Co(s) 1.49 1.41 0.13; Si(s) 2.64 -0.92 0.15; Si(s) -0.59 2.31 -0.06; Co(s) -1.46 4.42 0.03; Co(s) 1.58 7.47 0.05"}}, "notes": ["Whatever has over nine atoms other than H is in a wider cell than the rest. Each energy is taken against its own cell's clean slab."], "run_times": ["a search for a fragment's poses with the learned potential PET-MAD (145 atoms): 1,377 s on 16 vCPUs (AMD EPYC).", "a search for a step's saddles with the learned potential PET-MAD (145 atoms): 2,492 s on 16 vCPUs (Intel Xeon).", "rev-vdW-DF2 search for a saddle and its ends in our DFT code, with the learned potential PET-MAD choosing the steps (145 atoms): 3,928 s on 16 vCPUs (AMD EPYC).", "rev-vdW-DF2 relaxation of a slab in our DFT code (128 atoms): 64 s on 16 vCPUs (AMD EPYC).", "rev-vdW-DF2 single point on a slab in our DFT code, with a search for lower electronic states, 3 runs (128 to 145 atoms): 55 to 1,913 s each on 16 vCPUs (AMD EPYC).", "r²SCAN+rVV10 single point on a slab in our DFT code, with a search for lower electronic states, 2 runs (128 to 145 atoms): 196 to 342 s each on 16 vCPUs (AMD EPYC, Intel Xeon).", "optB88-vdW single point on a slab in our DFT code, with a search for lower electronic states, 2 runs (128 to 145 atoms): 63 to 66 s each on 16 vCPUs (AMD EPYC).", "RPBE single point on a slab in our DFT code, with a search for lower electronic states, 2 runs (128 to 145 atoms): 44 to 72 s each on 16 vCPUs (AMD EPYC).", "searches for saddles and their ends with a learned potential, and not DFT (145 atoms): 18 s on one shared H100.", "rev-vdW-DF2 force constants of an adsorbate by finite differences in our DFT code, 3 runs (145 atoms): 1,065 to 1,316 s each on 16 vCPUs (AMD EPYC, Intel Xeon)."]}